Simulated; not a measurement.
{"step": "HF* → F* + H*", "face": "CoSi₂(111)", "about": "Part of a network of reactions for the thermal atomic layer deposition of CoSi2 on itself. The slab was cut from the crystal at rev-vdW-DF2's lattice (a = 5.349 Å), and is 10.7 Å thick, with its lowest 50% of atoms held and Si outermost. In rev-vdW-DF2 it had the lowest surface energy of 18 endings of 9 low-index faces that aren't polar, each in its smallest cell, at chemical potentials midway between those of the film's equilibria with its two neighbouring solids. In rev-vdW-DF2's tests of this slab with Cl, CO and an adatom, a finer k-mesh than the energies' moved an energy of adsorption by up to 0.02 eV (1.6%), a wider cell (where the site was the same) by 0.01 eV (1.2%), and more held layers by 0.09 eV (7.5%), where the percentages are of those energies' mean size.", "method": "Plane-wave PAW DFT in our DFT code. rev-vdW-DF2 made the structures and vibrations, from starts that learned potentials proposed, and r²SCAN+rVV10, optB88-vdW and RPBE are single points on those structures. optB88-vdW is close kin to rev-vdW-DF2, so their agreement shows little, and RPBE has no dispersion, so it binds large fragments too weakly. A star marks what is adsorbed. Each fragment is alone in its cell on a clean face, where a film that grows is crowded and rough. Energies are electronic, with no zero-point energy unless they say so. The slab is Co36Si72, with its lowest 54 atoms held, in a cell of 1.12 nm² by 27.5 Å, with a dipole correction. Its k-mesh is 2×2 shifted for structures and 3×3 shifted for energies, which are extrapolated from a Gaussian smearing of 0.2 eV. Each energy had a search for lower electronic states. rev-vdW-DF2's also tested for a magnet, and the other methods have spin only where it found one. Wavenumbers are with the slab held still, so by the reduced mass the stretch of a bond to one of its atoms is too low, by up to about half where that atom is much the lighter. Reactants and products are each at their lowest found, and apart, from runs that aren't among those timed here. Free molecules and solids were relaxed in rev-vdW-DF2 too, in cells and meshes of their own, and each method has one cutoff for them and the slab. Atoms count as bonded within 1.22 times the sum of their covalent radii plus 0.1 Å, and hollows of different stacking aren't told apart.", "search": "The learned potential PET-MAD began 18 scans and 40 guesses with the bonds half made, and refined the lowest, which it also tried at 24 other places. Another learned potential climbed from 32 copies of the lowest tops. DFT tried 1 of the lowest paths, and a lower one may exist. Moves between sites and conformers are taken to be faster than the step. One calculator jumped between all these structures, which is the likely cause of any warning on its trajectory's energy.", "known_errors": ["Against 15 barriers of small molecules on Ru, Rh, Ir and NiAl, derived from measurements (three are those of functionals that match molecular beams, one of them RPBE), the mean absolute error was 0.41 eV (46% of the mean size) in rev-vdW-DF2, 0.50 (55%) in r²SCAN+rVV10, 0.35 (39%) in optB88-vdW and 0.16 (18%) in RPBE. On average rev-vdW-DF2 put the 7 from the gas 0.56 eV (77%) too low, the 5 splittings on the surface 0.29 eV (31%) too low and the 3 recombinations 0.28 eV (22%) too high. In rev-vdW-DF2, 29 differences between them of over 0.2 eV (0.87 on average) were 58% off, and 86% had the right sign. So rev-vdW-DF2 missed our pass mark (0.2 eV and 25%, with differences under 50% off and 85% right in sign). RPBE met it. Trends between faces are barely tested. No measured case had a halogen, a precursor or a large ligand, or was on Mo or a silicide.", "A random 162 steps were searched again on PET-MAD alone, about three times as hard and from another seed. In rev-vdW-DF2 its top was over 0.1 eV lower (about 14% of a typical barrier) in 24, and that much higher in 11. Only 10 of the lower ones were converged saddles that lead to the products, and those were at most 0.5 eV lower.", "As a test of the program alone, VASP made r²SCAN+rVV10 single points on the same structures for 1099 steps of smaller fragments without spin. Its barriers differed from our DFT code's by a mean 0.004 eV (0.6% of their mean size), and by at most 0.03."], "outcome": "The top is a saddle that was converged on DFT's forces, with a negative curvature along its mode. DFT relaxations from its two sides gave the structures before and after it. Those could stop at 0.05 eV/Å, so either may be a shelf and no true minimum.", "top_above_the_reactants_eV": {"rev-vdW-DF2": 0.31, "r²SCAN+rVV10": 0.28, "optB88-vdW": 0.36, "RPBE": 0.48, "range": "0.20 eV, 56% of their mean size (0.08 eV without RPBE)"}, "top_above_the_free_molecule_eV": {"rev-vdW-DF2": 0.08, "r²SCAN+rVV10": 0.04, "optB88-vdW": 0.11, "RPBE": 0.38, "range": "0.34 eV, 223% of their mean size (0.07 eV without RPBE)", "signs": "agree"}, "reaction_energy_eV": {"rev-vdW-DF2": -1.21, "r²SCAN+rVV10": -1.48, "optB88-vdW": -1.23, "RPBE": -1.03, "range": "0.45 eV, 36% of their mean size (0.27 eV without RPBE)", "signs": "agree"}, "rates": {"about": "By transition-state theory, at kT/h over the highest in free energy of the top and the two sides, with no tunnelling, diffusion or count of equivalent paths. Where two fragments meet, a constant is per site, and is to be multiplied by both coverages. The adsorbate's atoms vibrate harmonically on a rigid slab, with imaginary modes and those under 50 cm⁻¹ raised to that, which understates the entropy of what is loosely bound.", "°C": [200, 300, 400], "forward": {"rev-vdW-DF2_zero_point_change_to_the_top_eV": -0.12, "rev-vdW-DF2_prefactor_over_the_top_at_300_°C_per_s": "4.6e+11", "log10_rate_constant_per_s": {"rev-vdW-DF2": [9.7, 10.0, 10.3], "r²SCAN+rVV10": [10.0, 10.3, 10.5], "optB88-vdW": [9.2, 9.6, 9.9], "RPBE": [7.9, 8.6, 9.0], "range": [2.1, 1.7, 1.5], "range_without_RPBE": [0.8, 0.7, 0.6]}}, "backward": {"rev-vdW-DF2_zero_point_change_to_the_top_eV": -0.08, "rev-vdW-DF2_prefactor_over_the_top_at_300_°C_per_s": "1.3e+13", "log10_rate_constant_per_s": {"rev-vdW-DF2": [-2.3, 0.4, 2.4], "r²SCAN+rVV10": [-4.9, -1.7, 0.6], "optB88-vdW": [-3.0, -0.1, 1.9], "RPBE": [-2.1, 0.6, 2.5], "range": [2.8, 2.3, 1.9], "range_without_RPBE": [2.6, 2.1, 1.8]}}, "from_the_gas": {"about": "Of an ideal gas that is trapped at every collision, and then either leaves or takes this step, on 15 sites a nm².", "collisions_per_site_and_s_at_10_Pa": [18000.0, 16000.0, 15000.0], "log10_chance_per_collision": {"rev-vdW-DF2": [-2.1, -2.0, -2.0], "r²SCAN+rVV10": [-1.7, -1.7, -1.7], "optB88-vdW": [-2.4, -2.3, -2.2], "RPBE": [-5.3, -4.7, -4.2], "range": [3.6, 3.0, 2.5], "range_without_RPBE": [0.7, 0.6, 0.5]}}}, "in_rev-vdW-DF2": {"apart": {"HF*": "no bond to the slab", "F*": "F to 1 Si", "H*": "H to 1 Co and 1 Si"}, "along_the_path": {"before": {"eV_against_the_top_on_the_structures_mesh": -0.31, "parting_F1–H2_Å": 0.95, "bonded": "no bond to the slab"}, "top": {"eV_against_the_top_on_the_structures_mesh": 0.0, "parting_F1–H2_Å": 1.13, "bonded": "F to 1 Si"}, "after": {"eV_against_the_top_on_the_structures_mesh": -1.57, "parting_F1–H2_Å": 2.82, "bonded": "F to 1 Si; H to 1 Co and 1 Si"}}, "at_the_top": {"bonds_to_the_slab_Å": {"F1–Si(s)": [1.98]}, "own_bonds_Å": {"F1–H2": 1.13}, "bader_charge_e": -0.33, "bader_charges_e": {"F1": -0.75, "H2": 0.42}, "work_function_eV": {"clean": 5.15, "with_it": 5.21}, "largest_move_of_a_slab_atom_Å": 0.03, "wavenumbers_cm-1": "695i 70 180 452 515 1248", "structure_Å": "F1 0.00 0.00 1.82; H2 0.00 -0.94 1.19; Si(s) 0.01 0.79 0.01"}}, "notes": ["No barrier was sought between the gas and its adsorbed state."], "run_times": ["a search for a fragment's poses with the learned potential PET-MAD (110 atoms): 338 s on 16 vCPUs (AMD EPYC).", "a search for a step's saddles with the learned potential PET-MAD (110 atoms): 1,778 s on 16 vCPUs (Intel Xeon).", "rev-vdW-DF2 search for a saddle and its ends in our DFT code, with the learned potential PET-MAD choosing the steps (110 atoms): 471 s on 16 vCPUs (AMD EPYC).", "rev-vdW-DF2 relaxation of a slab in our DFT code (108 atoms): 32 s on 16 vCPUs (AMD EPYC).", "rev-vdW-DF2 single point on a slab in our DFT code, with a search for lower electronic states, 3 runs (108 to 110 atoms): 19 to 430 s each on 16 vCPUs (AMD EPYC, Intel Xeon).", "r²SCAN+rVV10 single point on a slab in our DFT code, with a search for lower electronic states, 2 runs (108 to 110 atoms): 115 to 441 s each on 16 vCPUs (AMD EPYC, Intel Xeon).", "optB88-vdW single point on a slab in our DFT code, with a search for lower electronic states, 2 runs (108 to 110 atoms): 45 to 155 s each on 16 vCPUs (AMD EPYC, Intel Xeon).", "RPBE single point on a slab in our DFT code, with a search for lower electronic states, 2 runs (108 to 110 atoms): 34 to 278 s each on 16 vCPUs (AMD EPYC, Intel Xeon).", "searches for saddles and their ends with a learned potential, and not DFT (110 atoms): 30 s on one shared H100.", "rev-vdW-DF2 force constants of an adsorbate by finite differences in our DFT code (110 atoms): 282 s on 16 vCPUs (Intel Xeon)."]}